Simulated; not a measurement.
{"subject": "Diffusion of Pb along the coincidence interface of Cu(111) with Ti-terminated TiN(111)", "series": ["Solutes and the host's own atoms diffusing along the coincidence interface of Cu(111) with Ti-terminated TiN(111), in which the moving element changes", "Diffusion of Pb along interfaces of Cu (fcc), in which the liner or cap changes"], "method": "Plane-wave PAW r²SCAN, at a cutoff of 510 eV, with no spin–orbit coupling, zero-point energy, tunnelling or entropy. The periodic cell has 147 sites and one defect, 8.8 Å from its images. Its size is fixed, as are the atoms at its second interface, 14.7 Å away through the Cu and 9.6 Å on the other side. The perfect crystal's cell has 108 sites, and meshes that are about as dense. A learned potential proposed the defect's forms and the hops between them, some of several atoms at once, from 4.5 Å into the Cu, where heights are negative, to 1.0 Å beyond the interface. The guest wasn't tried on the sites of the TiN or inside that, where it may lie lower. An optimiser of ours then relaxed on r²SCAN's forces the forms that might be lowest, and the forms and saddles of the lowest routes, aiming at 0.03 eV/Å, on 6 k-points and with a Gaussian smearing of 0.25 eV. Those runs had no spin. Hops in which atoms pass from site to site in a ring round the cell were left out. Each relaxed hop was traced from end to end, in steps that move no atom by more than about 1 Å, so a short one may have no points but its ends and its top. No frequencies were calculated. Each energy is a single point on 35 k-points, with a search for lower electronic states, extrapolated from a smearing of 0.15 eV. There the program solves a few k-points and interpolates to the rest, and the search's trials take a coarser mesh. The other methods are such single points on r²SCAN's deciding structures, on 35 k-points, scaled to their own volume of Cu: PBEsol (480 eV, lengths × 0.9964) and RPBE (480 eV, lengths × 1.0269). Lengths, charges and moments are r²SCAN's. A route is a chain of hops that carries Pb on without end, at least partly along the named direction, and its migration barrier is its highest point over that defect's lowest form. A guest and its vacancy or extra atom travel together, within about half the cell's width, so routes on which they part are left out. Each activation energy counts from the lowest state in its own cell, so where the interface binds the mover it can have a higher one than the crystal and still carry more. An activation energy adds the cost of forming that defect from the lowest state of Pb in the same cell, with the host's atoms taken from or given to the perfect crystal.", "known_errors": "In random cases without a gap, a second search, twice as hard and on another potential, changed the easiest direction's value by 0.03 eV on average (2% of the mean value), and by over 0.1 eV in 4 of 32, and the other direction's by 0.02 eV on average (1% of the mean value), and by over 0.1 eV in 3 of 32. In tests, mostly of metals' grain boundaries, a new search in a cell of about twice the area changed the easiest direction's value by 0.15 eV on average (8% of the mean value), and by over 0.1 eV in 7 of 12, and the other direction's by 0.13 eV on average (6% of the mean value), and by over 0.1 eV in 3 of 11. One ordered boundary or interface at 0 K isn't a real one, which is more disordered and has many routes.", "lab_check": "This sort missed its lab check, of activation energies along wires' interfaces. Differences between liners or caps were off by 0.39 eV, or 128% of their measured size. Real liners and caps are often amorphous, and ours are crystals.", "clean_interface": {"method": "r²SCAN", "surface_cells_of_wire_and_partner": [4, 3], "angle_between_their_shortest_lattice_vectors_deg": 30.0, "wire_strain_percent": 0, "partner_principal_strains_percent": [-2.4, -2.4], "wire_thickness_A": 14.7, "partner_thickness_A": 9.6, "wire_atoms_in_a_full_layer": 12, "wire_atoms_added_at_the_interface": 0, "wires_outer_layers": [{"atoms": 12, "spacing_from_the_partners_first_layer_A": 2.27}], "pairs_across_the_interface": {"Cu-N": {"shortest_A": 3.52}, "Cu-Ti": {"shortest_A": 2.5, "within_3.5_A": {"pairs_per_nm2": 54.2, "mean_A": 2.87}}}, "work_of_separation_J_m2": 3.65, "work_of_parting_one_layer_within_the_wire_J_m2": 3.0, "found_by": "learned potentials' searches over translations and the number of the wire's atoms, with the lowest forms relaxed in r²SCAN. The orientation and termination were chosen, and the interface was kept sharp."}, "doubts": ["Some of these results are doubtful; see the notes after them."], "in_the_perfect_crystal": [{"defect": "Pb on a site", "searched": {"PET-MAD": {"starts": 5, "forms": 1}, "r²SCAN": {"forms": 1}}, "forms": [{"form": "A", "Pb": {"neighbours_A": {"Cu": [2.65, 2.65, 2.65, 2.65, 2.65, 2.65, 2.65, 2.65, 2.65, 2.65, 2.65, 2.65]}, "next_atom_beyond_those_A": 3.59, "Voronoi_volume_A3": 13.2, "from_the_nearest_Cu_site_A": 0.0, "Bader_charge_e": 0.12}, "over_the_lowest_form_eV": {"r²SCAN": 0.0}}], "lowest_form_over_the_lowest_state_of_Pb_here_eV": {"r²SCAN": 0.0, "PBEsol": 0.0, "RPBE": 0.0}}, {"defect": "Pb in place of Cu, with one Cu vacancy", "searched": {"PET-MAD": {"starts": 20, "forms": 5, "paths": 9}, "r²SCAN": {"forms": 2, "paths": 2, "further_tops_looked_at": 1}}, "forms": [{"form": "A", "Pb": {"neighbours_A": {"Cu": [2.58, 2.58, 2.58, 2.58, 2.65, 2.65, 2.76, 2.76, 2.76, 2.76, 2.85]}, "next_atom_beyond_those_A": 3.34, "Voronoi_volume_A3": 14.8, "from_the_nearest_Cu_site_A": 0.31, "Bader_charge_e": 0.17}, "emptiest_Cu_site_before_it_was_emptied": {"neighbours_A": {"Cu": [2.53, 2.53, 2.53, 2.53, 2.53, 2.53, 2.53, 2.53, 2.53, 2.53, 2.53, 2.53]}, "next_atom_beyond_those_A": 3.58, "Voronoi_volume_A3": 11.4}, "nearest_atom_to_that_site_now_A": 2.22, "Pb_to_that_A": 2.22, "over_the_lowest_form_eV": {"r²SCAN": 0.0}}, {"form": "B", "Pb": {"neighbours_A": {"Cu": [2.64, 2.65, 2.65, 2.65, 2.65, 2.65, 2.65, 2.66, 2.66, 2.66, 2.66, 2.67]}, "next_atom_beyond_those_A": 3.57, "Voronoi_volume_A3": 13.2, "from_the_nearest_Cu_site_A": 0.02, "Bader_charge_e": 0.13}, "emptiest_Cu_site_before_it_was_emptied": {"neighbours_A": {"Cu": [2.53, 2.53, 2.53, 2.53, 2.53, 2.53, 2.53, 2.53, 2.53, 2.53, 2.53, 2.53]}, "next_atom_beyond_those_A": 3.58, "Voronoi_volume_A3": 11.4}, "nearest_atom_to_that_site_now_A": 2.4, "Pb_to_that_A": 4.36, "over_the_lowest_form_eV": {"r²SCAN": 0.5}}], "lowest_form_over_the_lowest_state_of_Pb_here_eV": {"r²SCAN": 0.63, "PBEsol": 0.73, "RPBE": 0.55}, "main_hops": [{"hop": 1, "between_forms": ["A", "A"], "atoms_that_move_A": [["Pb", 1.91]], "Pb_at_the_top": {"neighbours_A": {"Cu": [2.49, 2.49, 2.49, 2.49, 2.83, 2.83, 2.83, 2.83]}, "next_atom_beyond_those_A": 3.33, "Voronoi_volume_A3": 16.1, "Bader_charge_e": 0.27}, "top_over_its_two_ends_eV": {"r²SCAN": [0.28, 0.28]}, "top_over_the_lowest_form_eV": {"r²SCAN": 0.28}}, {"hop": 2, "between_forms": ["A", "B"], "atoms_that_move_A": [["Cu", 2.39]], "Cu_at_the_top": {"neighbours_A": {"Cu": [2.33, 2.34, 2.35, 2.37]}, "next_atom_beyond_those_A": 2.7, "Voronoi_volume_A3": 14.5, "Bader_charge_e": 0.07}, "top_over_its_two_ends_eV": {"r²SCAN": [0.89, 0.38]}, "top_over_the_lowest_form_eV": {"r²SCAN": 0.89}}], "lowest_route_in_any_direction": {"hops_in_a_repeat": 7, "repeat_A": 2.53, "highest_hop": 2, "migration_barrier_eV": {"r²SCAN": 0.89, "PBEsol": 0.9, "RPBE": 0.76}}}, {"defect": "Pb as an interstitial, or on a site beside an interstitial Cu atom", "not_calculated": "The learned potential put this defect's forms, and any routes that it found, over 1 eV above another's."}], "at_the_interface": [{"defect": "Pb on a site", "searched": {"PET-MAD": {"starts": 20, "forms": 4}, "r²SCAN": {"forms": 3}}, "forms": [{"form": "A", "Pb": {"height_A": -1.16, "neighbours_A": {"Cu": [2.52, 2.6, 2.66, 2.67, 2.68, 2.69, 2.69, 2.73, 2.73], "Ti": [2.67]}, "next_atom_beyond_those_A": 3.07, "Voronoi_volume_A3": 14.2, "from_the_nearest_Cu_site_A": 0.13}, "over_the_lowest_form_eV": {"r²SCAN": 0.0}}], "lowest_form_over_the_lowest_state_of_Pb_here_eV": {"r²SCAN": 0.0, "PBEsol": 0.0, "RPBE": 0.0}}, {"defect": "Pb in place of Cu, with one Cu vacancy", "searched": {"PET-MAD": {"starts": 96, "forms": 66, "paths": 165}, "r²SCAN": {"forms": 7, "paths": 10, "further_tops_looked_at": 1}}, "forms": [{"form": "A", "Pb": {"height_A": -1.13, "neighbours_A": {"Cu": [2.56, 2.6, 2.6, 2.68, 2.68, 2.69, 2.88, 3.04], "Ti": [2.77, 2.78]}, "next_atom_beyond_those_A": 3.23, "Voronoi_volume_A3": 15.9, "from_the_nearest_Cu_site_A": 0.69, "Bader_charge_e": -0.32}, "emptiest_Cu_site_before_it_was_emptied": {"height_A": -1.16, "neighbours_A": {"Cu": [2.4, 2.49, 2.53, 2.53, 2.54, 2.54, 2.54, 2.59, 2.66], "Ti": [2.5]}, "next_atom_beyond_those_A": 3.12, "Voronoi_volume_A3": 12.5}, "nearest_atom_to_that_site_now_A": 1.72, "Pb_to_that_A": 1.72, "over_the_lowest_form_eV": {"r²SCAN": 0.0}}, {"form": "B", "Pb": {"height_A": -1.14, "neighbours_A": {"Cu": [2.57, 2.58, 2.61, 2.61, 2.69, 2.82, 2.94, 3.02, 3.11], "Ti": [2.7, 2.88]}, "next_atom_beyond_those_A": 3.24, "Voronoi_volume_A3": 16.0, "from_the_nearest_Cu_site_A": 0.73, "Bader_charge_e": -0.33}, "emptiest_Cu_site_before_it_was_emptied": {"height_A": -1.16, "neighbours_A": {"Cu": [2.4, 2.49, 2.53, 2.53, 2.54, 2.54, 2.54, 2.59, 2.66], "Ti": [2.5]}, "next_atom_beyond_those_A": 3.12, "Voronoi_volume_A3": 12.5}, "nearest_atom_to_that_site_now_A": 2.01, "Pb_to_that_A": 2.01, "over_the_lowest_form_eV": {"r²SCAN": 0.06}}, {"form": "C", "Pb": {"height_A": -1.14, "neighbours_A": {"Cu": [2.54, 2.59, 2.61, 2.67, 2.75, 2.77, 2.79, 3.0], "Ti": [2.7, 2.87]}, "next_atom_beyond_those_A": 3.3, "Voronoi_volume_A3": 16.1, "from_the_nearest_Cu_site_A": 0.65, "Bader_charge_e": -0.31}, "emptiest_Cu_site_before_it_was_emptied": {"height_A": -1.16, "neighbours_A": {"Cu": [2.4, 2.49, 2.53, 2.53, 2.54, 2.54, 2.54, 2.59, 2.66], "Ti": [2.5]}, "next_atom_beyond_those_A": 3.12, "Voronoi_volume_A3": 12.5}, "nearest_atom_to_that_site_now_A": 2.08, "Pb_to_that_A": 2.08, "over_the_lowest_form_eV": {"r²SCAN": 0.08}}, {"form": "D", "Pb": {"height_A": -1.15, "neighbours_A": {"Cu": [2.56, 2.62, 2.68, 2.71, 2.73, 2.73, 2.74, 2.8, 2.82], "Ti": [2.69, 2.91]}, "next_atom_beyond_those_A": 3.26, "Voronoi_volume_A3": 14.9, "from_the_nearest_Cu_site_A": 0.46, "Bader_charge_e": -0.25}, "emptiest_Cu_site_before_it_was_emptied": {"height_A": -1.16, "neighbours_A": {"Cu": [2.4, 2.49, 2.53, 2.53, 2.54, 2.54, 2.54, 2.59, 2.66], "Ti": [2.5]}, "next_atom_beyond_those_A": 3.12, "Voronoi_volume_A3": 12.5}, "nearest_atom_to_that_site_now_A": 1.61, "Pb_to_that_A": 3.79, "host_atoms_well_off_their_sites": 1, "over_the_lowest_form_eV": {"r²SCAN": 0.54}}, {"form": "E", "Pb": {"height_A": -1.19, "neighbours_A": {"Cu": [2.57, 2.6, 2.62, 2.68, 2.71, 2.71, 2.78, 2.84, 2.94], "Ti": [2.62, 3.19, 3.19]}, "next_atom_beyond_those_A": 3.32, "Voronoi_volume_A3": 14.9, "from_the_nearest_Cu_site_A": 0.07, "Bader_charge_e": -0.2}, "emptiest_Cu_site_before_it_was_emptied": {"height_A": -1.16, "neighbours_A": {"Cu": [2.4, 2.49, 2.53, 2.53, 2.54, 2.54, 2.54, 2.59, 2.66], "Ti": [2.5]}, "next_atom_beyond_those_A": 3.12, "Voronoi_volume_A3": 12.5}, "nearest_atom_to_that_site_now_A": 1.79, "Pb_to_that_A": 5.02, "over_the_lowest_form_eV": {"r²SCAN": 0.67}}], "main_hops": [{"hop": 1, "between_forms": ["D", "C"], "atoms_that_move_A": [["Cu", 2.24], ["Pb", 1.07], ["Cu", 0.89], ["Cu", 0.84], ["Cu", 0.82]], "Pb_at_the_top": {"height_A": -1.14, "neighbours_A": {"Cu": [2.59, 2.6, 2.62, 2.78, 2.79, 2.81, 2.85, 2.85, 3.22], "Ti": [2.73, 2.86, 3.12]}, "next_atom_beyond_those_A": 3.49, "Voronoi_volume_A3": 15.9, "Bader_charge_e": -0.25}, "top_over_its_two_ends_eV": {"r²SCAN": [0.09, 0.55]}, "top_over_the_lowest_form_eV": {"r²SCAN": 0.62}}, {"hop": 2, "between_forms": ["C", "E"], "atoms_that_move_A": [["Cu", 2.33], ["Cu", 0.92], ["Cu", 0.89], ["Cu", 0.83], ["Cu", 0.81]], "Cu_at_the_top": {"height_A": -1.07, "neighbours_A": {"Cu": [2.28, 2.37, 2.41, 2.64, 2.78], "Ti": [2.57, 2.72]}, "next_atom_beyond_those_A": 3.06, "Voronoi_volume_A3": 15.0, "Bader_charge_e": -0.42}, "top_over_its_two_ends_eV": {"r²SCAN": [0.69, 0.11]}, "top_over_the_lowest_form_eV": {"r²SCAN": 0.77}}, {"hop": 3, "between_forms": ["B", "one that isn't listed"], "atoms_that_move_A": [["Cu", 2.47], ["Cu", 2.27]], "Cu_at_the_top": {"height_A": -1.07, "neighbours_A": {"Cu": [2.26, 2.33, 2.4, 2.45, 2.68, 2.78], "Ti": [2.54, 2.76]}, "next_atom_beyond_those_A": 3.14, "Voronoi_volume_A3": 13.8, "Bader_charge_e": -0.37}, "top_over_the_lowest_form_eV": {"r²SCAN": 0.77}}, {"hop": 4, "between_forms": ["B", "E"], "atoms_that_move_A": [["Cu", 2.44], ["Cu", 0.91], ["Cu", 0.88], ["Cu", 0.82], ["Cu", 0.81]], "Cu_at_the_top": {"height_A": -1.09, "neighbours_A": {"Cu": [2.32, 2.37, 2.38, 2.67], "Ti": [2.52, 2.85]}, "next_atom_beyond_those_A": 2.96, "Voronoi_volume_A3": 14.8, "Bader_charge_e": -0.4}, "top_over_its_two_ends_eV": {"r²SCAN": [0.76, 0.15]}, "top_over_the_lowest_form_eV": {"r²SCAN": 0.82}}], "lowest_route_along_[-101]": {"hops_in_a_repeat": 19, "repeat_A": {"[-101]": 5.06, "[1-21]": 0.0}, "highest_hop": 4, "migration_barrier_eV": {"r²SCAN": 0.82, "PBEsol": 0.83, "RPBE": 0.65}}, "lowest_route_along_[1-21]": {"hops_in_a_repeat": 19, "repeat_A": {"[-101]": 2.53, "[1-21]": 4.38}, "highest_hop": 4, "migration_barrier_eV": {"r²SCAN": 0.82, "PBEsol": 0.83, "RPBE": 0.65}}}, {"defect": "Pb as an interstitial, or on a site beside an interstitial Cu atom", "not_calculated": "The learned potential put this defect's forms, and any routes that it found, over 1 eV above another's."}], "result": {"in the perfect crystal": {"carried_in_r²SCAN_by": "Pb in place of Cu, with one Cu vacancy", "activation_energy_eV": {"r²SCAN": 1.52, "PBEsol": 1.63, "RPBE": 1.31}}, "along [-101]": {"carried_in_r²SCAN_by": "Pb in place of Cu, with one Cu vacancy", "activation_energy_eV": {"r²SCAN": 0.96, "PBEsol": 1.08, "RPBE": 0.87}}, "along [1-21]": {"carried_in_r²SCAN_by": "Pb in place of Cu, with one Cu vacancy", "activation_energy_eV": {"r²SCAN": 0.96, "PBEsol": 1.08, "RPBE": 0.87}}, "easiest_top_over_the_lowest_state_in_the_perfect_crystal_eV": {"r²SCAN": 0.67, "PBEsol": 0.75, "RPBE": 0.49}, "easiest_direction_less_the_perfect_crystal_eV": {"r²SCAN": -0.56, "PBEsol": -0.54, "RPBE": -0.45}, "with_the_segregation_energy_counted": {"about": "That difference plus the segregation energy is the change in the activation energy of the flux of Pb, while it's dilute and in equilibrium with the perfect crystal. A strongly bound one soon fills its sites, and then gains less.", "easiest_direction_less_the_perfect_crystal_eV": {"r²SCAN": -0.85, "PBEsol": -0.87, "RPBE": -0.82}, "agreement": "The methods agree on the sign. In r²SCAN, PBEsol and RPBE that flux has a lower activation energy along the interface. They span 0.05 eV, or 6% of the largest."}, "log10_rates": {"about": "The common logarithm of (kT/h) exp(−E/kT), per second, with that activation energy as E. The prefactor is assumed, and entropies and correlation are left out, so it may be off by a few powers of ten.", "at_100_C": {"easiest direction": {"r²SCAN": -0.1, "PBEsol": -1.7, "RPBE": 1.1, "spread": 2.8}, "perfect crystal": {"r²SCAN": -7.6, "PBEsol": -9.1, "RPBE": -4.8, "spread": 4.3}}, "at_400_C": {"easiest direction": {"r²SCAN": 6.0, "PBEsol": 5.1, "RPBE": 6.6, "spread": 1.5}, "perfect crystal": {"r²SCAN": 1.8, "PBEsol": 0.9, "RPBE": 3.3, "spread": 2.4}}}}, "structures": {"of": "Pb in place of Cu, with one Cu vacancy, at the interface, relaxed in r²SCAN", "cell_A": [[7.5849, 4.3791, 0.0], [-7.5849, 4.3791, 0.0], [0.0, 0.0, 24.2582]], "interface_at_z_A": 12.13, "symbols": "N N N Ti Ti Ti N N N Ti Ti Ti N N N Ti Ti Ti Cu Cu Cu Cu Cu Cu Cu Cu Cu Cu Cu Cu Ti Ti Ti N N N Ti Ti Ti N N N Ti Ti Ti Ti Ti Ti N N N Ti Ti Ti N N N Ti Ti Ti Ti Ti Ti N N N Ti Ti Ti N N N Ti Ti Ti Cu Cu Cu Cu Cu Cu Cu Cu Cu Cu Cu Cu Cu Cu Cu Cu Cu Cu Cu Cu Cu Cu Cu Cu Cu Cu Cu Cu Cu Cu Cu Cu Cu Cu Cu Cu Cu Cu Cu Cu Cu Cu Cu Cu Cu Cu Cu Cu Cu Cu Cu Cu Cu Cu Cu Cu Cu Cu Cu Cu Cu Cu Cu Cu Cu Cu Cu Cu Cu Cu Pb", "lowest_form_A": [[-1.7, 2.94, 19.38], [0.83, 1.48, 19.42], [3.36, 0.02, 19.42], [2.54, 1.51, 20.56], [-2.52, 4.37, 20.56], [-0.04, 2.94, 20.56], [-4.22, 7.32, 19.38], [-1.7, 5.86, 19.42], [0.83, 4.4, 19.42], [0.01, 5.89, 20.56], [-5.05, 8.75, 20.56], [-2.57, 7.32, 20.56], [0.83, 7.32, 19.38], [3.36, 5.86, 19.42], [5.89, 4.4, 19.42], [5.06, 5.89, 20.56], [0.01, 8.75, 20.56], [2.49, 7.32, 20.56], [0.97, 2.94, 22.84], [2.03, 0.63, 22.84], [4.56, 0.86, 22.84], [-1.7, 2.94, 22.77], [-1.56, 7.32, 22.84], [-0.5, 5.01, 22.84], [2.03, 5.24, 22.84], [-4.22, 7.32, 22.77], [3.5, 7.32, 22.84], [4.56, 5.01, 22.84], [7.08, 5.24, 22.84], [0.83, 7.32, 22.77], [2.52, 1.51, 13.28], [-2.53, 4.38, 13.27], [-0.0, 2.98, 13.35], [-0.85, 1.49, 14.42], [1.66, 0.04, 14.41], [1.68, 2.95, 14.46], [3.36, 0.03, 15.64], [-1.7, 2.96, 15.67], [0.82, 1.48, 15.64], [-0.01, 0.03, 16.91], [-0.01, 2.95, 16.92], [2.52, 1.49, 16.92], [1.67, 2.94, 18.19], [-0.85, 1.48, 18.19], [1.68, 0.03, 18.18], [-0.01, 5.91, 13.26], [-5.05, 8.75, 13.26], [-2.56, 7.34, 13.27], [-3.38, 5.86, 14.42], [-0.86, 4.43, 14.44], [-0.86, 7.35, 14.41], [0.83, 4.42, 15.65], [-4.22, 7.33, 15.66], [-1.7, 5.87, 15.64], [-2.54, 4.41, 16.92], [-2.54, 7.33, 16.92], [-0.01, 5.87, 16.92], [-0.86, 7.32, 18.18], [-3.38, 5.86, 18.19], [-0.85, 4.41, 18.19], [5.01, 5.88, 13.34], [-0.01, 8.79, 13.15], [2.48, 7.35, 13.26], [1.67, 5.86, 14.41], [4.2, 4.4, 14.45], [4.18, 7.34, 14.44], [5.9, 4.41, 15.64], [0.83, 7.34, 15.63], [3.35, 5.87, 15.65], [2.52, 4.41, 16.92], [2.51, 7.33, 16.92], [5.04, 5.87, 16.92], [4.2, 7.32, 18.19], [1.68, 5.86, 18.19], [4.21, 4.41, 18.19], [2.14, 2.14, 0.64], [3.38, -0.02, 0.65], [0.83, -0.03, 0.65], [-0.4, 2.19, 0.65], [3.41, 1.4, 2.72], [2.14, 3.58, 2.71], [-0.38, 3.59, 2.7], [0.88, 1.4, 2.7], [-0.36, 0.62, 4.76], [-1.62, 2.82, 4.74], [0.9, 2.82, 4.76], [2.15, 0.64, 4.79], [0.91, -0.13, 6.87], [-0.33, 2.05, 6.79], [2.17, 2.06, 6.85], [3.44, -0.14, 6.82], [-0.27, 3.48, 8.81], [3.42, 1.29, 8.89], [2.24, 3.5, 8.92], [1.24, 2.73, 11.09], [2.23, 0.42, 11.02], [0.94, 1.29, 8.97], [-0.38, 6.52, 0.64], [0.86, 4.36, 0.65], [-1.7, 4.34, 0.64], [-2.93, 6.57, 0.65], [0.89, 5.78, 2.71], [-0.39, 7.96, 2.71], [-2.92, 7.96, 2.71], [-1.65, 5.77, 2.69], [-2.9, 5.0, 4.76], [-4.16, 7.2, 4.78], [-1.63, 7.18, 4.76], [-0.36, 5.01, 4.76], [-1.6, 4.24, 6.8], [-2.88, 6.41, 6.83], [-0.34, 6.43, 6.82], [0.94, 4.26, 6.82], [-2.84, 7.81, 8.9], [-1.57, 5.67, 8.87], [0.92, 5.7, 8.88], [-0.31, 7.87, 8.93], [-1.45, 7.04, 11.01], [-0.28, 4.82, 10.98], [-2.85, 4.98, 10.88], [-4.04, 7.04, 11.05], [4.67, 6.52, 0.64], [5.91, 4.35, 0.65], [3.36, 4.34, 0.65], [2.13, 6.58, 0.65], [5.94, 5.78, 2.7], [4.67, 7.96, 2.7], [2.14, 7.98, 2.72], [3.41, 5.78, 2.7], [2.17, 5.01, 4.76], [0.9, 7.21, 4.78], [3.42, 7.2, 4.75], [4.69, 5.0, 4.75], [3.46, 4.24, 6.83], [2.19, 6.44, 6.83], [4.71, 6.44, 6.78], [5.98, 4.2, 6.79], [2.21, 7.84, 8.92], [3.48, 5.67, 8.87], [5.97, 5.6, 8.73], [4.74, 7.87, 8.84], [3.59, 7.08, 11.0], [4.65, 4.7, 11.05], [2.18, 5.06, 10.91], [0.95, 7.14, 11.05], [-1.33, 2.36, 11.0]], "top_of_the_easiest_route_A": [[-1.7, 2.94, 19.38], [0.83, 1.48, 19.42], [3.36, 0.02, 19.42], [2.54, 1.51, 20.56], [-2.52, 4.37, 20.56], [-0.04, 2.94, 20.56], [-4.22, 7.32, 19.38], [-1.7, 5.86, 19.42], [0.83, 4.4, 19.42], [0.01, 5.89, 20.56], [-5.05, 8.75, 20.56], [-2.57, 7.32, 20.56], [0.83, 7.32, 19.38], [3.36, 5.86, 19.42], [5.89, 4.4, 19.42], [5.06, 5.89, 20.56], [0.01, 8.75, 20.56], [2.49, 7.32, 20.56], [0.97, 2.94, 22.84], [2.03, 0.63, 22.84], [4.56, 0.86, 22.84], [-1.7, 2.94, 22.77], [-1.56, 7.32, 22.84], [-0.5, 5.01, 22.84], [2.03, 5.24, 22.84], [-4.22, 7.32, 22.77], [3.5, 7.32, 22.84], [4.56, 5.01, 22.84], [7.08, 5.24, 22.84], [0.83, 7.32, 22.77], [2.58, 1.48, 13.27], [-2.5, 4.39, 13.26], [-0.03, 2.85, 13.38], [-0.85, 1.43, 14.48], [1.71, 0.01, 14.43], [1.7, 2.92, 14.43], [3.38, 0.01, 15.64], [-1.69, 2.93, 15.67], [0.86, 1.46, 15.67], [0.0, 0.0, 16.92], [0.0, 2.93, 16.93], [2.54, 1.48, 16.92], [1.68, 2.94, 18.19], [-0.85, 1.47, 18.19], [1.68, 0.02, 18.19], [0.06, 5.84, 13.27], [-5.02, 8.75, 13.28], [-2.5, 7.3, 13.13], [-3.34, 5.86, 14.41], [-0.83, 4.38, 14.42], [-0.83, 7.29, 14.4], [0.85, 4.38, 15.66], [-4.2, 7.31, 15.63], [-1.67, 5.85, 15.62], [-2.52, 4.4, 16.92], [-2.53, 7.3, 16.91], [0.0, 5.85, 16.92], [-0.85, 7.31, 18.19], [-3.37, 5.85, 18.18], [-0.84, 4.4, 18.19], [5.09, 5.86, 13.28], [0.03, 8.75, 13.31], [2.51, 7.3, 13.27], [1.71, 5.83, 14.45], [4.24, 4.38, 14.4], [4.22, 7.31, 14.42], [5.9, 4.37, 15.64], [0.86, 7.3, 15.65], [3.38, 5.85, 15.64], [2.54, 4.39, 16.92], [2.53, 7.31, 16.92], [5.06, 5.85, 16.92], [4.2, 7.32, 18.19], [1.68, 5.85, 18.19], [4.21, 4.4, 18.19], [2.07, 2.22, 0.65], [3.31, 0.05, 0.65], [0.75, 0.04, 0.65], [-0.48, 2.27, 0.64], [3.26, 1.54, 2.7], [2.0, 3.73, 2.7], [-0.53, 3.74, 2.69], [0.74, 1.54, 2.7], [-0.56, 0.83, 4.77], [-1.83, 3.03, 4.74], [0.69, 3.03, 4.74], [1.95, 0.84, 4.76], [0.64, 0.12, 6.85], [-0.62, 2.33, 6.79], [1.9, 2.33, 6.8], [3.16, 0.14, 6.83], [-0.71, 3.85, 8.74], [0.57, 1.61, 8.86], [3.09, 1.63, 8.9], [1.97, 3.86, 8.77], [1.7, 0.92, 10.97], [-0.81, 0.89, 11.07], [-1.97, 3.11, 11.04], [-0.46, 6.6, 0.66], [0.78, 4.43, 0.65], [-1.78, 4.42, 0.64], [-3.0, 6.65, 0.64], [0.75, 5.92, 2.71], [-0.53, 8.1, 2.72], [-3.05, 8.11, 2.71], [-1.8, 5.92, 2.7], [-3.12, 5.22, 4.75], [-4.37, 7.41, 4.75], [-1.83, 7.4, 4.79], [-0.57, 5.23, 4.75], [-1.9, 4.53, 6.75], [-3.17, 6.72, 6.81], [-0.61, 6.7, 6.88], [0.66, 4.53, 6.79], [-3.15, 8.18, 8.9], [-1.99, 6.0, 8.83], [0.59, 6.0, 8.98], [-0.67, 8.16, 9.03], [-1.1, 5.95, 11.04], [-3.35, 5.37, 11.01], [-4.32, 7.49, 11.02], [4.6, 6.6, 0.65], [5.84, 4.43, 0.66], [3.29, 4.42, 0.65], [2.06, 6.65, 0.65], [5.8, 5.92, 2.71], [4.52, 8.11, 2.7], [2.0, 8.11, 2.72], [3.27, 5.92, 2.7], [1.97, 5.22, 4.76], [0.7, 7.4, 4.79], [3.22, 7.4, 4.77], [4.5, 5.22, 4.77], [3.22, 4.54, 6.8], [1.92, 6.7, 6.86], [4.46, 6.72, 6.82], [5.73, 4.51, 6.86], [1.85, 8.18, 8.92], [3.17, 6.04, 8.88], [5.66, 6.0, 8.9], [4.42, 8.22, 8.86], [3.25, 7.65, 10.92], [4.36, 5.24, 10.96], [2.02, 5.66, 11.07], [0.62, 7.57, 11.11], [0.62, 3.55, 10.94]]}, "notes_on_the_results": {"doubts": ["For Pb in place of Cu, with one Cu vacancy, at the interface: in this narrow cell it can travel through its periodic image, by a closed row of displaced atoms or by leaving a part of itself behind, which is no lone defect's route. Such forms, and the hops whose proposed paths do so, were set aside. "]}, "run_times": ["search for forms and paths on the learned potential PET-MAD, 14 runs (107 to 147 atoms): 2 to 5,252 s each on 8 vCPUs (AMD EPYC, Intel Xeon).", "search for forms and paths on the learned potential PET-MAD, 3 runs (146 to 148 atoms): 624 to 1,834 s each on 16 vCPUs (AMD EPYC, Intel Xeon).", "force constants on the learned potential PET-MAD, from which DFT's optimiser starts, 11 runs (146 to 147 atoms): 42 to 418 s each on 8 vCPUs (AMD EPYC, Intel Xeon).", "r²SCAN relaxations of forms, paths and saddles in the DFT code, 12 runs (146 to 147 atoms): 15 to 165 s each on one H100.", "r²SCAN single point, with a search for lower electronic states, in the DFT code, 16 runs (107 to 147 atoms): 36 to 76 s each on one H100.", "PBEsol stresses of the perfect crystal, for its lattice, in the DFT code (1 atoms): 4 s on 16 vCPUs (AMD EPYC).", "PBEsol single point, with a search for lower electronic states, in the DFT code, 8 runs (107 to 147 atoms): 24 to 39 s each on one H100.", "RPBE stresses of the perfect crystal, for its lattice, in the DFT code (1 atoms): 5 s on 16 vCPUs (AMD EPYC).", "RPBE single point, with a search for lower electronic states, in the DFT code, 8 runs (107 to 147 atoms): 24 to 33 s each on one H100.", "r²SCAN single point, with a search for lower electronic states, in the DFT code (147 atoms): 46 s on one H200.", "PBEsol single point, with a search for lower electronic states, in the DFT code (147 atoms): 26 s on one H200.", "RPBE single point, with a search for lower electronic states, in the DFT code (147 atoms): 28 s on one H200.", "r²SCAN relaxations of forms, paths and saddles in the DFT code, 5 runs (107 to 108 atoms): 243 to 507 s each on 8 vCPUs (AMD EPYC 9755)."]}